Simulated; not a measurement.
{"formula": "Au5Zn4", "space_group": "Immm", "property": "electric field gradients and quadrupole couplings", "method": {"name": "r²SCAN", "program": "dft", "known_error": "These runs use's own PAW data, which differ from the ground state's."}, "notes": ["The gradients are for atoms at rest. Vzz is the tensor's principal value of largest size. A coupling is the size of eQVzz/h, for the isotope's tabulated quadrupole moment Q (Stone, IAEA, INDC(NDS)-0833, 2021). A site's number counts its element's sites in the structure's order.", "Spin–orbit coupling is left out, which can move the gradients at and beside Au. In our tests it moved some heavy elements' by next to nothing, and Bi's in Bi₂Se₃ by over half."], "caution": "Some of these results are doubtful; see the notes after them.", "structure": {"cell": {"a": 3.487, "b": 8.651, "c": 9.538}, "sites": [["Au", "2a", 0, 0, 0], ["Au", "4g", 0, 0.3337, 0], ["Au", "4i", 0, 0, 0.3035], ["Zn", "8l", 0, 0.3239, 0.3395]], "relaxed_in": "r²SCAN", "starting_structure": "a calculated one from the Alexandria database"}, "values": {"sites": {"Au1": {"Vzz_1e21_V_per_m2": 15.2, "asymmetry": 0.15, "Vzz_axis": "along a", "isotope": "197Au", "quadrupole_coupling_size_MHz": 201, "highest_NQR_line_MHz": 101}, "Au2": {"Vzz_1e21_V_per_m2": -10.3, "asymmetry": 0.3, "Vzz_axis": "along b (towards a neighbouring Au)", "isotope": "197Au", "quadrupole_coupling_size_MHz": 136, "highest_NQR_line_MHz": 69.1}, "Au3": {"Vzz_1e21_V_per_m2": 6.43, "asymmetry": 0.04, "Vzz_axis": "along a", "isotope": "197Au", "quadrupole_coupling_size_MHz": 85.1, "highest_NQR_line_MHz": 42.6}, "Zn": {"Vzz_1e21_V_per_m2": 2.22, "asymmetry": 0.77, "isotope": "67Zn", "quadrupole_coupling_size_MHz": 6.55, "highest_NQR_line_MHz": 1.8}}}, "ground_state": {"method": "r²SCAN", "program": "dft", "energy_above_hull_meV_per_atom": 40, "magnetic_order": "none"}, "notes_on_the_results": {"notes": ["At Au2, a coarser mesh of k-points changes the gradient by 7%.", "At Au3, a coarser mesh of k-points changes the gradient by 6%.", "By Löwdin's projections in the DFT code, Au1's d orbitals hold 9.78 electrons, and dxy + dx²−y² − (dxz + dyz)/2 − dz² is −0.02, with z along the axis of Vzz; Au2's d orbitals hold 9.78 electrons, and dxy + dx²−y² − (dxz + dyz)/2 − dz² is 0.00, with z along the axis of Vzz; Au3's d orbitals hold 9.78 electrons, and dxy + dx²−y² − (dxz + dyz)/2 − dz² is −0.01, with z along the axis of Vzz. These counts move charge from anions to cations, so they compare only between sites with like neighbours, and to about 0.03 electron. A positive imbalance makes Vzz more positive, but uneven p orbitals, which aren't counted, often outweigh it.", "The gradient at Au1, Au2 and Au3 is less sure than the known error says. Those of linear gold(I) were 11 to 38% too small, and those of square-planar gold(III) up to 1.9 mm/s off, most of all where the measured one is near zero.", "At Zn, a coarser mesh of k-points may change the gradient by up to a quarter, or by 0.04 × 10²¹ V/m² where it is small.", "The remaining notes are on the crystal's structure and ground state.", "Another structure of this formula, one from Alexandria in space group P6_3/mcm, lies 15 meV per atom below the crystal."]}, "run_times": {"this_property": ["r²SCAN single point with electric field gradients (9 atoms, 3,072 k-points): 3.2 min on 4 vCPUs (Intel Xeon).", "r²SCAN single point with electric field gradients on a coarser k-mesh as a check (9 atoms, 1,280 k-points): 38 s on 4 vCPUs (Intel Xeon).", "r²SCAN single point (9 atoms, 640 k-points): 79 s on 4 vCPUs (Intel Xeon).", "Together these used 21 vCPU-minutes."]}}